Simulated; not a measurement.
{"formula": "MnNpO4", "space_group": "Cmmm", "property": "plasma frequency and Fermi velocity", "method": {"name": "r²SCAN+U (U = 1.7 eV on Mn and 1 eV on Np)", "program": "The DFT code and BoltzTraP2 26.3.1", "known_error": "In our tests on 28 metals, its plasma frequencies missed the measured ones by 13% in the median and were mostly too high, most of all in the magnets Fe and FeSn, at 1.7 and 2.6 times the measured."}, "notes": ["BoltzTraP2 interpolated the bands from 399 irreducible k-points. The sums over the Fermi surface are at 300 K, without spin–orbit coupling. The plasma frequency is Drude's, unscreened. All electrons are taken to have one mean free path λ, which isn't calculated. Correlations that make electrons heavier are left out.", "In reality an actinide's 5f bands are much changed by spin–orbit coupling and by correlation, which are left out, so these figures are only a rough guide wherever those bands reach the Fermi level.", "These figures depend on the U, and this method can leave a real Mott insulator metallic.", "These are the figures of the magnetic order that is given, and can change much with that order.", "The remaining notes are on the crystal's structure and ground state.", "The ground state's moments on neptunium are the spins alone, without the orbital moments that spin–orbit coupling brings. The real moments on neptunium, and their order, may be quite different, or they may vanish.", "r²SCAN+U can choose the wrong magnetic order, or give one to a crystal that really has none."], "caution": "Some of these results are doubtful; see the notes after them.", "structure": {"cell": {"a": 6.604, "b": 6.558, "c": 3.488}, "sites": [["Mn", "2a", 0, 0, 0], ["Np", "2c", 0.5, 0, 0.5], ["O", "4h", 0.2015, 0, 0.5], ["O", "4i", 0, 0.2995, 0]], "relaxed_in": "r²SCAN+U (U = 1.7 eV on Mn and 1 eV on Np)", "starting_structure": "a calculated one, made by putting other elements into a structure from the Materials Project or the Crystallography Open Database and relaxing it with the learned potential PET-OMat"}, "values": {"plasma_frequency_eV": 1.45, "rms_fermi_velocity_1e5_m_per_s": 2.57, "resistivity_times_mean_free_path_1e-16_ohm_m2": 63.4, "lowest_plasma_frequency_eV": 1.06, "highest_plasma_frequency_eV": 1.77, "resistivity_times_mean_free_path_along_best_axis_1e-16_ohm_m2": 43.0, "resistivity_times_mean_free_path_along_worst_axis_1e-16_ohm_m2": 130, "spin_polarisation_of_current_percent": 100}, "ground_state": {"method": "r²SCAN+U", "program": "dft", "energy_above_hull_meV_per_atom": 79, "magnetic_order": "ferromagnetic", "kind_of_order_is_decided_in_this_method": false}, "notes_on_the_results": {"notes": ["The plasma frequency is 1.77 eV along c, 1.44 along b and 1.06 along a, with a root mean square of 1.45.", "The resistivity times λ is 43.0 × 10⁻¹⁶ Ω m² along c, 61.0 along b and 130 along a, with a harmonic mean of 63.4.", "The mean plasma frequency is 1.45 eV for the majority spin and 0.00 eV for the minority spin, which add in squares. In these sums the two spins have 0.15 and 0.00 states per eV and atom. With one relaxation time, the current's spin polarisation is 100%, in favour of the majority spin.", "In this method it has few carriers, whose number rests on a slight overlap of the bands, so these figures are only rough.", "The remaining notes are on the crystal's structure and ground state.", "The crystal comes out as a metal with its U, which suits insulators: a U favours moments, and an order of charges or orbitals that would open a gap can be missed."]}, "run_times": {"this_property": ["r²SCAN+U single point with band energies, 3 runs (6 atoms, 1,152 k-points, spin-polarised): from 21 s (bands at 155 k-points) to 23 s (bands at 399 k-points) on 16 vCPUs (AMD EPYC), summing to 66 s.", "BoltzTraP2, band interpolation and Boltzmann transport, 2 runs (6 atoms, 2 bands): 2 s (155 irreducible k-points) and 2 s (399 irreducible k-points) on 4 vCPUs (AMD EPYC).", "Together these used 18 vCPU-minutes."]}}